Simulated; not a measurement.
{"formula": "DyBi2O4Br", "space_group": "P4/mmm", "property": "effective masses", "method": {"name": "r²SCAN without spin–orbit coupling or phonons, as the bare bands' conductivity masses, averaged over each edge's carriers at 300 K", "program": "Our DFT code and BoltzTraP2 26.3.1", "known_error": "Without spin–orbit coupling, masses in compounds of Tl, Pb, Bi, Po or At can be far off, and in our tests on two lead chalcogenides were about four times the measured ones or more."}, "notes": ["A carrier's mass is the harmonic mean over directions.", "The distance to the next band is the least at one k-point, among the states within 0.1 eV of the edge.", "Spin–orbit coupling on its heavy atoms can change the masses markedly.", "Real 4f levels, which are left out, can lie within the gap, and then take the place of a band edge.", "The remaining notes are on the crystal's structure and ground state.", "Dy is calculated as trivalent, with its 4f electrons held in the core, so their moment and levels are left out. Its PAW file is pslibrary's, regenerated with an added f projector that was set by agreement with VASP.", "The gap in r²SCAN is typically 20 to 30% too narrow, by our tests.", "With spin–orbit coupling a gap in r²SCAN is usually too narrow, so it needn't be nearer the real one than the gap without.", "The ground state's values with spin–orbit coupling are our DFT code's without it, plus the changes that VASP finds in r²SCAN, since our DFT code can't add it with our PAW files that hold 4f electrons in the core."], "caution": "The crystal's structure or ground state is in some doubt; see the notes after the results.", "values": {"electron_mass_mₑ": 0.27, "electron_masses_by_direction_mₑ": {"in the ab plane": 0.22, "along c": 0.48}, "electron_density_of_states_mass_mₑ": 0.28, "effective_density_of_conduction_states_at_300_K_per_cm3": 3.7e+18, "conduction_bottom_at": "Γ", "distance_to_the_next_conduction_band_eV": 2.05, "hole_mass_mₑ": 0.99, "hole_masses_by_direction_mₑ": {"in the ab plane": 1.1, "along c": 0.89}, "hole_density_of_states_mass_mₑ": 1.9, "effective_density_of_valence_states_at_300_K_per_cm3": 6.6e+19, "valence_top_at": "R", "distance_to_the_next_valence_band_eV": 0.7}, "structure": {"cell": {"a": 3.876, "c": 9.256}, "sites": [["Dy", "1a", 0, 0, 0], ["Bi", "2h", 0.5, 0.5, 0.2677], ["O", "4i", 0, 0.5, 0.1485], ["Br", "1b", 0, 0, 0.5]], "relaxed_in": "r²SCAN", "starting_structure": "a measured one from the Crystallography Open Database"}, "ground_state": {"method": "r²SCAN", "program": "our DFT code", "energy_above_hull_meV_per_atom": 0, "magnetic_order_without_4f_moments": "none"}, "notes_on_the_results": {"notes": ["The remaining notes are on the crystal's structure and ground state.", "The ground state's band edges weren't searched for again with spin–orbit coupling, so its gap with that may be too wide."]}, "run_times": {"this_property": ["Our DFT code, r²SCAN single point with band energies, 2 runs (8 atoms, 72 k-points): 9 s (bands at 50 k-points) and 9 s (bands at 60 k-points) on 4 vCPUs (AMD EPYC).", "Our DFT code, r²SCAN single point with band energies, 4 runs (8 atoms, 72 k-points): from 9 s (bands at 248 k-points) to 11 s (bands at 214 k-points) on 16 vCPUs (AMD EPYC), summing to 39 s.", "BoltzTraP2, band interpolation and Boltzmann transport (8 atoms, 2 bands, 532 irreducible k-points): 21 s on 4 vCPUs (AMD EPYC).", "Together these used 13 vCPU-minutes."]}}